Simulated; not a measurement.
{"formula": "K3MnH6", "space_group": "Fm-3m", "property": "refractive index and optical absorption", "method": {"name": "r²SCAN by independent particles, moved to HSE06's gap, without excitons, local fields, phonons or spin–orbit coupling", "program": "dft", "known_error": "We have no test on magnets, and in our tests on 54 other crystals with direct gaps over 1.2 eV, it missed the refractive index measured below the gap by 3% on average."}, "notes": ["The onsets share the error of HSE06's gap. In our tests on 44 magnetic insulators of 3d metals, HSE06 missed the measured gap, mostly an edge of absorption, by 0.7 eV on average, and was usually too wide.", "The remaining notes are on the crystal's structure and ground state.", "r²SCAN can choose the wrong magnetic order, or give one to a crystal that really has none."], "caution": "Some of these results are doubtful; see the notes after them.", "values": {"refractive_index_at_long_wavelengths": 1.68, "electronic_permittivity": 2.84, "refractive_index_at_589_nm": 1.72, "abbe_number": null, "onset_of_direct_absorption_at_1_per_μm_eV": 4.82, "onset_above_band_gap_eV": 2.22, "onset_of_direct_absorption_at_10_per_μm_eV": 5.96, "direct_absorption_at_589_nm_per_μm": 0, "efficiency_of_an_ideal_solar_cell_0.5_μm_thick_by_direct_absorption_percent": 0.7}, "structure": {"cell": {"a": 8.344}, "sites": [["K", "4a", 0, 0, 0], ["K", "8c", 0.25, 0.25, 0.25], ["Mn", "4b", 0.5, 0.5, 0.5], ["H", "24e", 0.301, 0, 0]], "relaxed_in": "r²SCAN", "starting_structure": "a calculated one from the Alexandria database"}, "ground_state": {"method": "r²SCAN", "program": "dft", "energy_above_hull_meV_per_atom": 9, "magnetic_order": "antiferromagnetic", "kind_of_order_is_decided_in_this_method": false}, "notes_on_the_results": {"notes": ["Every transition is moved up by 1.91 eV, which makes the least direct gap 2.64 eV, as in HSE06. The band gap in HSE06 is 2.60 eV, and without phonons nothing is absorbed between the two.", "The transition across r²SCAN's least direct gap is forbidden or nearly so: its Kane energy 2|p|²/m is under 0.01 eV. No transition at that point up to 3.0 eV higher has a mean Kane energy of 1 eV.", "Direct absorption that is under 1 per μm, but can still matter in a thick piece, begins at the least direct gap of 2.64 eV.", "Some polarisation reaches 1 per μm at 4.21 eV, but from 4.30 to 4.78 eV none does, and only at 4.99 eV do they all. In between, the strongest absorption falls back to 0.15 per μm, at 4.52 eV.", "Up to 10 eV, the mean ε₂, smoothed by 0.1 eV, has peaks of 2.5 at 6.4 eV, 6.0 at 7.4 eV, 3.7 at 8.3 eV and 2.9 at 9.3 eV.", "The mean index rises by 0.0240 from 656 to 486 nm, for an Abbe number of 29.9, which doesn't count, since the crystal absorbs at or near those wavelengths.", "Sunlight (AM1.5G) offers 5.0 mA/cm² above the band gap of 2.60 eV, of which a film 500 nm thick on a mirror, with no reflection at its front, absorbs 0.3. With only the radiative loss of a perfect absorber with that gap, a film's efficiency would be 0.7%. That is as uncertain as the absorption near the edge.", "The shift exceeds the gap that it corrects, so the strength of the absorption near the edge is uncertain. Where that absorption is strong, the index is uncertain too, even at long wavelengths. In a magnet one shift for all transitions is crude, and those within an ion's own shell, which colour many such crystals, are missing. Its magnetic order, with its orbitals, has less symmetry than the given structure, and so adds to any difference between polarisations. Domains, or warmth, would average that part out.", "The order of its spins splits polarisations that the given structure makes alike, so the spread of the onsets is unsure, and the birefringence may owe something to that order.", "A weaker band lies below the main absorption, and the onset at 1 per μm may be either's.", "The remaining notes are on the crystal's structure and ground state.", "The magnetic order is undecided, since the lowest states are too close to rank with confidence.", "The gap depends on the order: in r²SCAN and on the same k-points, another state, with a net moment of 2.0 μB per formula unit, has a gap that is 0.27 eV narrower.", "In its magnetic order, a distortion strains the crystal by up to 0.4% and shifts atoms by up to 0.01 Å, which is averaged out in the structure that is given.", "Without a U, the gap in r²SCAN of a compound with moments on an open d shell can be several times too narrow."]}, "run_times": {"this_property": ["HSE06 single point (20 atoms, 32 k-points, spin-polarised): 23 s on 16 vCPUs (Intel Xeon).", "r²SCAN single point with independent-particle optics (20 atoms, 150 k-points, 75-point k-mesh for the optics, 120 bands, k·p interpolation between the k-points, spin-polarised): 46 s on 16 vCPUs (Intel Xeon).", "r²SCAN single point with independent-particle optics (20 atoms, 150 k-points, 1 k-point for the optics, 37 empty bands, spin-polarised): 37 s on 16 vCPUs (Intel Xeon).", "Together these used 28 vCPU-minutes."]}}